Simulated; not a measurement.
{"formula": "LiBeN2H5F4", "space_group": "Pna2_1", "property": "large polarons", "method": {"name": "r²SCAN, by Fröhlich's model and Feynman's solution of it, from the band masses, the Born charges and the vibrations at Γ", "program": "dft", "known_error": "In our tests on six simple semiconductors and halides, the electrons' coupling lay within 20% of the value that follows from measurements in five (listed by Devreese, arXiv:cond-mat/0004497) and was half of it in CuCl (whose measured phonon we took from memory), and holes, edges of d or f bands and compounds of Pb, Bi or Po weren't tested."}, "notes": ["Masses are in electron masses, at the polar phonons' energy from each band edge, and α is the Fröhlich coupling. The model leaves out short-range forces, which can trap a carrier whatever its α.", "Here k is in the reciprocal vectors of the cell that is given.", "The remaining notes are on the crystal's structure and ground state.", "The gap in r²SCAN is typically 20 to 30% too narrow, by our tests."], "values": {"electron_frohlich_coupling": 5.66, "electron_polaron_binding_meV": null, "electron_polaron_mass_m_e": null, "hole_frohlich_coupling": null, "hole_polaron_binding_meV": null, "hole_polaron_mass_m_e": null, "mean_longitudinal_polar_phonon_meV": 57}, "structure": {"cell": {"a": 9.789, "b": 8.807, "c": 5.046}, "sites": [["Li", "4a", 0.1817, 0.0635, 0], ["Be", "4a", 0.158, 0.8712, 0.4995], ["N", "4a", 0.0222, 0.5868, 0.9861], ["N", "4a", 0.0562, 0.275, 0.4916], ["H", "4a", 0.0099, 0.5397, 0.8009], ["H", "4a", 0.0265, 0.1986, 0.349], ["H", "4a", 0.0463, 0.2265, 0.6766], ["H", "4a", 0.122, 0.6174, 0.0039], ["H", "4a", 0.1575, 0.3009, 0.4593], ["F", "4a", -0.0025, 0.8587, 0.4821], ["F", "4a", 0.195, 0.8868, 0.8003], ["F", "4a", 0.2029, 0.015, 0.3496], ["F", "4a", 0.2215, 0.7274, 0.3803]], "relaxed_in": "r²SCAN", "starting_structure": "a measured one from the Crystallography Open Database"}, "ground_state": {"method": "r²SCAN", "program": "dft", "energy_above_hull_meV_per_atom": 107, "magnetic_order": "none"}, "notes_on_the_results": {"notes": ["ε∞ is 2.02 and ε₀ is 5.39, and 1/ε∞ − 1/ε₀, as a mean over directions, is 0.308. The longitudinal polar modes that screen most lie between 22 and 112 meV. One mean stands for them only roughly.", "Electrons, at a point near k = (0, 0.17, 0): the conductivity mass is 1.1, and α uses ⟨√m⟩² = 1.2. Summed over the polar modes, α is 5.66, and with a mean phonon of 57 meV the length √(ħ/2mω) is 7.4 Å. The polaron is bound by 356 meV, and its mass is 11. With the band's anisotropy, the coupling is taken to add to the polaron's mass as α = 6.55 would in a round band. By direction and band, the masses run from about 0.68 to 3.8 or more, so one mass stands for them only roughly. The polaron's binding and mass count as no value, since so strongly coupled a carrier may well trap itself and hop, which a large polaron's model doesn't describe.", "Holes, at Γ: their bands are flat in some direction, so they have no mass, and the model doesn't apply."]}, "run_times": {"this_property": ["r²SCAN DFPT Γ-point phonons, permittivity and Born charges with their ground state (52 atoms, 24 k-points, further k-points of its own for the field's response): 70 s on 16 vCPUs (AMD EPYC).", "r²SCAN single point with band energies, 2 runs (52 atoms, 24 k-points): 14 s (bands at 56 k-points) and 21 s (bands at 99 k-points) on 16 vCPUs (AMD EPYC).", "r²SCAN single point with band energies (52 atoms, 24 k-points, bands at 1 k-point): 8 s on 4 vCPUs (AMD EPYC).", "Together these used 29 vCPU-minutes."]}}